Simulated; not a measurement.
{"formula": "Pt6InGe", "space_group": "P4/mmm", "property": "plasma frequency and Fermi velocity", "method": {"name": "r²SCAN", "program": "The DFT code and BoltzTraP2 26.3.1", "known_error": "In our tests on 28 metals, its plasma frequencies missed the measured ones by 13% in the median and were mostly too high, most of all in the magnets Fe and FeSn, at 1.7 and 2.6 times the measured."}, "notes": ["BoltzTraP2 interpolated the bands from 165 irreducible k-points. The sums over the Fermi surface are at 300 K, without spin–orbit coupling. The plasma frequency is Drude's, unscreened. All electrons are taken to have one mean free path λ, which isn't calculated. Correlations that make electrons heavier are left out."], "structure": {"cell": {"a": 3.974, "c": 7.937}, "sites": [["Pt", "1a", 0, 0, 0], ["Pt", "1b", 0, 0, 0.5], ["Pt", "4i", 0, 0.5, 0.2579], ["In", "1c", 0.5, 0.5, 0], ["Ge", "1d", 0.5, 0.5, 0.5]], "relaxed_in": "r²SCAN", "starting_structure": "a calculated one from the Alexandria database"}, "values": {"plasma_frequency_eV": 2.93, "rms_fermi_velocity_1e5_m_per_s": 3.19, "resistivity_times_mean_free_path_1e-16_ohm_m2": 19.4, "lowest_plasma_frequency_eV": 2.89, "highest_plasma_frequency_eV": 2.95, "resistivity_times_mean_free_path_along_best_axis_1e-16_ohm_m2": 19.1, "resistivity_times_mean_free_path_along_worst_axis_1e-16_ohm_m2": 19.9}, "ground_state": {"method": "r²SCAN", "program": "dft", "energy_above_hull_meV_per_atom": 48, "magnetic_order": "none"}, "notes_on_the_results": {"notes": ["The plasma frequency is 2.95 eV in the ab plane and 2.89 along c, with a root mean square of 2.93. On their own k-mesh, these sums have 0.50 states per eV and atom at the Fermi level.", "The resistivity times λ is 19.1 × 10⁻¹⁶ Ω m² in the ab plane and 19.9 along c, with a harmonic mean of 19.4.", "The remaining notes are on the crystal's structure and ground state.", "Another structure of this formula, one built by analogy with a form of Pt₆GaGe, in space group I-42m, lies 7 meV per atom below the crystal."]}, "run_times": {"this_property": ["r²SCAN single point with band energies, 2 runs (8 atoms, 384 k-points): 18 s (bands at 72 k-points) and 25 s (bands at 165 k-points) on 4 vCPUs (AMD EPYC).", "r²SCAN single point with band energies (8 atoms, 384 k-points, bands at 320 k-points): 12 s on 16 vCPUs (AMD EPYC).", "BoltzTraP2, band interpolation and Boltzmann transport, 2 runs (8 atoms, 5 bands): 4 s (72 irreducible k-points) and 4 s (165 irreducible k-points) on 4 vCPUs (Intel Xeon).", "Together these used 6.6 vCPU-minutes."]}}